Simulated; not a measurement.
{"formula": "MnZn2Al", "space_group": "P4/mmm", "property": "relaxed structure and formation energy", "method": {"name": "r²SCAN", "program": "dft", "known_error": "On magnetic metals in our tests, it missed measured formation enthalpies by 0.08 eV per atom and volumes by 2% on average. Its competing phases and elements may have used any of our builds. Put on one zero, their energies agreed within 0.13 meV per atom in nine of ten, but about one magnetic run in fifty ended in another state."}, "notes": ["A learned potential took the relaxation's first steps, and DFT finished it. No distortion of lower symmetry was looked for, except any that an order of spins or orbitals brings, so the crystal may be unstable against one.", "The hull is built from a list of measured and predicted phases of these elements, in the same method. Most of those were relaxed by a learned potential and then loosely by DFT, which in a few left the potential's cell as it was.", "In our tests the cohesive energies of 22 transition metals missed by 0.4 eV per atom on average, and a compound carries its elements' errors in proportion.", "The states at the Fermi level are averaged over about 0.1 eV.", "The formation energy is relative to antiferromagnetic δ-Mn (lower in r²SCAN than its usual form), hcp Zn and fcc Al.", "Our list of phases has no other structure of this formula, so none was compared.", "r²SCAN can give a metal moments that are too large, or that the real one lacks, and can choose the wrong order."], "values": {"formation_energy_eV_per_atom": -0.167, "energy_above_hull_meV_per_atom": 0, "cohesive_energy_eV_per_atom": 2.61, "band_gap_eV": 0.0, "states_at_fermi_level_per_eV_per_atom": 0.29, "unenhanced_sommerfeld_coefficient_mJ_per_K2_per_mol_of_atoms": 0.69, "density_g_per_cm3": 6.38, "volume_Å3_per_atom": 13.84, "magnetic_order": "ferromagnetic", "kind_of_order_is_decided_in_this_method": true, "net_moment_μB_per_formula_unit": 2.98, "dimensions_of_bonding": 3, "is_polar": false, "nearest_neighbours_Å": {"Mn–Al": 2.67, "Zn–Zn": 2.67}, "neighbours": {"Mn": "4 Al at 2.67 Å and 8 Zn at 2.71 Å [cuboctahedron]", "Zn": "4 Zn at 2.67 Å, 4 Mn at 2.71 Å and 4 Al at 2.71 Å [cuboctahedron]", "Al": "4 Mn at 2.67 Å and 8 Zn at 2.71 Å [cuboctahedron]"}, "shortest_distances_of_other_pairs_Å": {"Mn–Mn": 3.78, "Al–Al": 3.78}, "lowest_mixture_of_other_formulas": [{"formula": "MnAl", "space_group": "P4/mmm", "share_of_atoms": 0.5, "formation_energy_eV_per_atom": -0.324, "structure_is_from": "the Materials Project"}, {"formula": "Zn", "share_of_atoms": 0.5}], "energy_above_that_mixture_meV_per_atom": -5}, "structure": {"cell": {"a": 3.775, "c": 3.885}, "sites": [["Mn", "1a", 0, 0, 0], ["Zn", "2e", 0, 0.5, 0.5], ["Al", "1c", 0.5, 0.5, 0]], "relaxed_in": "r²SCAN", "before_relaxation": {"source": "a calculated one from the Alexandria database", "space_group": "P4/mmm", "cell": {"a": 3.773, "c": 3.902}, "sites": [["Mn", "1a", 0, 0, 0], ["Zn", "2e", 0, 0.5, 0.5], ["Al", "1c", 0.5, 0.5, 0]]}}, "run_times": {"relaxation_and_ground_state": ["The learned potential PET-OMat, first guess at the structure, which DFT may not use (4 atoms): 12 s on 4 vCPUs (AMD EPYC).", "r²SCAN single point, 10 runs (spin-polarised): from 6 s (4 atoms, 1,024 k-points, light settings) to 11 s (8 atoms, 384 k-points, light settings) on 4 vCPUs (AMD EPYC), summing to 82 s.", "r²SCAN single point, 2 runs (16 atoms, spin-polarised): 10 s (256 k-points, light settings) and 28 s (972 k-points) on 16 vCPUs (AMD EPYC).", "r²SCAN relaxation (4 atoms, 686 k-points, spin-polarised, 5 steps): 13 s on 4 vCPUs (AMD EPYC).", "r²SCAN relaxation, 7 runs (spin-polarised): from 8 s (8 atoms, 7×7×7 k-mesh, 5 steps) to 45 s (16 atoms, 972 k-points, 5 steps) on 16 vCPUs (AMD EPYC), summing to 2.0 min.", "r²SCAN single point with band energies (4 atoms, 3,888 k-points, bands at 322 k-points, spin-polarised): 11 s on 16 vCPUs (AMD EPYC).", "Together these used 52 vCPU-minutes."]}}